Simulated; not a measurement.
{"formula": "MnInAlSe4", "space_group": "I-4", "property": "piezoelectric response", "method": {"name": "r²SCAN+rVV10, from the Berry phases and stresses of strained cells, the Born charges and the vibrations at Γ, at 0 K, with those charges from Berry phases, and with the electronic permittivity in HSE06, in its magnetic order and averaged over that order's domains", "program": "dft", "known_error": "In our tests of r²SCAN on three crystals like wurtzite, d₃₃ was 2 to 20% from the measured one, and a soft crystal's coefficients, or those whose electrons' and atoms' parts largely cancel, can be much further off; none of those tests was on a magnet."}, "notes": ["Perturbation theory here doesn't take r²SCAN with spin, so the electronic permittivity, on which k² and g rest in part, is HSE06's. In our tests HSE06's electronic permittivity was 5% below the measured one in MnO, and 7 to 25% below PBEsol+U's in four oxides.", "The coefficients are the independent ones of one structural domain, in Voigt's notation, with x along a and y in the plane of a and b. e is for a held strain, and d for a free crystal. Both change sign in the inverted crystal.", "The remaining notes are on the crystal's structure and ground state.", "Without a U, the gap in r²SCAN+rVV10 of a compound with moments on an open d shell can be several times too narrow.", "r²SCAN+rVV10 can choose the wrong magnetic order, or give one to a crystal that really has none."], "caution": "Some of these results are doubtful; see the notes after them.", "values": {"largest_longitudinal_e_C_per_m2": 0.21, "largest_longitudinal_d_pC_per_N": 4.1, "largest_shear_d_pC_per_N": 9.3, "size_of_hydrostatic_d_pC_per_N": 0.0, "largest_longitudinal_g_mV_m_per_N": 53.4, "largest_thickness_coupling_k2_percent": 0.8, "largest_shear_thickness_coupling_k2_percent": 1.8, "largest_clamped_film_e31f_C_per_m2": 0.2, "largest_harvesting_figure_GPa": 0.5, "e_C_per_m2": {"e14": 0.17, "e15": 0.03, "e31": 0.03, "e36": 0.19}, "d_pC_per_N": {"d14": 6.0, "d15": 1.1, "d31": 1.0, "d36": 9.1}, "elastic_constants_GPa": {"C11": 50.3, "C12": 24.3, "C13": 32.9, "C33": 52.6, "C44": 27.6, "C66": 21.4, "C16": 0.4}}, "structure": {"cell": {"a": 5.818, "c": 10.932}, "sites": [["Mn", "2a", 0, 0, 0], ["In", "2b", 0, 0, 0.5], ["Al", "2c", 0, 0.5, 0.25], ["Se", "8g", 0.2473, 0.2433, 0.1401]], "relaxed_in": "r²SCAN+rVV10", "starting_structure": "a calculated one, made by putting other elements into a structure from the Materials Project or the Crystallography Open Database and relaxing it with the learned potential PET-OMat"}, "ground_state": {"method": "r²SCAN+rVV10", "program": "dft", "energy_above_hull_meV_per_atom": 0, "magnetic_order": "antiferromagnetic"}, "notes_on_the_results": {"notes": ["The longitudinal e is largest in size along (x, y, z) = (0.63, 0.52, 0.58), at +0.21 C/m². Of that, −0.60 comes from the electrons with the atoms held, and +0.81 from the atoms' shifts.", "A plate's most nearly longitudinal thickness vibration has a coupling k² of up to 0.8%, with the plate's normal along (x, y, z) = (0.65, 0.53, 0.54). Along it, the static permittivity with the cell held is 8.6, and the stiffness against stretching is 70 GPa. A shear thickness vibration's k² is up to 1.8%, with the normal along (x, y, z) = (0.07, 0.73, 0.68). Its motion is along (x, y, z) = (1.00, −0.08, −0.03), with an e of 0.18 C/m² in size and a stiffness at zero field of 24.2 GPa. The static permittivity along that normal is 8.6.", "In a film that its substrate holds in the plane, the transverse coefficient e₃₁,f, which is the charge on its faces for a stretch in the plane, is up to 0.20 C/m² in size, with the film's normal along c. With that normal, e₃₁,f is −0.20 C/m² for a stretch along (x, y, z) = (−0.65, 0.76, 0.00), against +0.20 for one across that. Of the −0.20, +0.52 comes from the electrons with the atoms held, and −0.72 from the atoms' shifts, to which the vibration at 211 cm⁻¹ (44% Se, 38% In and 18% Mn, by kinetic energy) gives −0.48. The harvesting figure e₃₁,f²/ε is up to 0.50 GPa, with the normal along c, where the film's relative permittivity is 8.7.", "In size, the largest longitudinal d is 4.1 pC/N, along (x, y, z) = (0.63, 0.52, 0.58). The largest voltage coefficient g of a plate with electrodes on its faces, which is d over the free crystal's permittivity, both along its normal, is 53.4 mV m/N, along (x, y, z) = (0.64, 0.52, 0.57). The largest shear coefficient of any cut is 9.3 pC/N in size, with the field along c, and the shear in the plane normal to the field. The crystal isn't polar, so an equal pressure on all sides gives no polarisation.", "The electrons' and the atoms' parts largely cancel, so e and the figures that follow from it are rough.", "A run warned that its k-mesh is coarse for the Berry phase, since the states at two neighbouring points overlap by only 0.80. So e and the figures that follow from it may be off, by an amount that we haven't tested.", "For comparison, the crystal was relaxed again and calculated wholly in PBEsol, with a U of 3.9 eV on Mn, without dispersion forces. Its volume there is 0.2% larger. Its gap on the k-mesh is then 1.63 eV. That gives a largest longitudinal e of 0.19 C/m² and d of 4.4 pC/N. That relaxation, and any run in PBEsol with phonons or Berry phases, count in this record's times, but not in its values."]}, "run_times": {"this_property": ["r²SCAN+rVV10 finite-difference Γ-point phonons with their ground state (14 atoms, 60 k-points, spin-polarised): 18 min on 16 vCPUs (AMD EPYC).", "r²SCAN+rVV10 single point with Berry-phase polarisation, 56 runs (14 atoms, spin-polarised): from 21 s (75 k-points) to 54 s (90 k-points) on 16 vCPUs, summing to 31 min.", "HSE06 single point (14 atoms, 18 k-points, spin-polarised): 60 s on 16 vCPUs (AMD EPYC).", "HSE06 DFPT permittivity and Born charges with their ground state (14 atoms, 18 k-points, further k-points of its own for the field's response, spin-polarised): 19 min on 32 vCPUs (AMD EPYC).", "PBEsol+U single point (14 atoms, 32 k-points, spin-polarised): 31 s on 4 vCPUs (AMD EPYC).", "PBEsol+U single point (14 atoms, 126 k-points, spin-polarised): 23 s on 16 vCPUs (AMD EPYC).", "PBEsol+U relaxation (14 atoms, 32 k-points, spin-polarised, 5 steps): 15 s on 16 vCPUs (AMD EPYC).", "PBEsol+U single point with band energies, 2 runs (14 atoms, 126 k-points, spin-polarised): 33 s (bands at 7 k-points) and 64 s (bands at 116 k-points) on 16 vCPUs (AMD EPYC).", "PBEsol+U DFPT Γ-point phonons, permittivity and Born charges with their ground state (14 atoms, 60 k-points, further k-points of its own for the field's response, spin-polarised): 6.2 min on 16 vCPUs (AMD EPYC).", "PBEsol+U single point with Berry-phase polarisation, 13 runs (14 atoms, 90 k-points, spin-polarised): 20 to 32 s each on 16 vCPUs, summing to 5.5 min.", "Together these used 27 vCPU-hours."]}}